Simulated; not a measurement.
{"formula": "Sr2Ag4SnSb3", "space_group": "P-4m2", "property": "electric field gradients and quadrupole couplings", "method": {"name": "r²SCAN+rVV10", "program": "dft", "known_error": "In our tests on 74 crystals, 83 quadrupole couplings of various elements lay typically 10% from the measured ones, and within 25% four times in five, though small ones can be far off."}, "notes": ["The gradients are for atoms at rest. Vzz is the tensor's principal value of largest size. A coupling is the size of eQVzz/h, for the isotope's tabulated quadrupole moment Q (Stone, IAEA, INDC(NDS)-0833, 2021). A site's number counts its element's sites in the structure's order.", "Spin–orbit coupling is left out, which can move the gradients at and beside Sn and Sb. In our tests it moved some heavy elements' by next to nothing, and Bi's in Bi₂Se₃ by over half."], "caution": "Some of these results are doubtful; see the notes after them.", "structure": {"cell": {"a": 4.613, "c": 11.99}, "sites": [["Sr", "2g", 0, 0.5, 0.2373], ["Ag", "1a", 0, 0, 0], ["Ag", "1b", 0.5, 0.5, 0], ["Ag", "2g", 0, 0.5, 0.6402], ["Sn", "1c", 0.5, 0.5, 0.5], ["Sb", "1d", 0, 0, 0.5], ["Sb", "2g", 0, 0.5, 0.8637]], "relaxed_in": "r²SCAN+rVV10", "starting_structure": "a calculated one from the Alexandria database"}, "values": {"sites": {"Sr": {"Vzz_1e21_V_per_m2": 2.26, "asymmetry": 0.26, "isotope": "87Sr", "quadrupole_coupling_size_MHz": 16.6, "highest_NQR_line_MHz": 2.76}, "Ag1": {"Vzz_1e21_V_per_m2": -1.57, "asymmetry": 0.0}, "Ag2": {"Vzz_1e21_V_per_m2": -1.78, "asymmetry": 0.0}, "Ag3": {"Vzz_1e21_V_per_m2": -6.4, "asymmetry": 0.04}, "Sn": {"Vzz_1e21_V_per_m2": -23.3, "asymmetry": 0.0}, "Sb1": {"Vzz_1e21_V_per_m2": -15.3, "asymmetry": 0.0, "Vzz_axis": "along c", "isotope": "121Sb", "quadrupole_coupling_size_MHz": 201, "highest_NQR_line_MHz": 60.2}, "Sb2": {"Vzz_1e21_V_per_m2": 3.43, "asymmetry": 0.13, "Vzz_axis": "along c (towards a neighbouring Ag)", "isotope": "121Sb", "quadrupole_coupling_size_MHz": 45.0, "highest_NQR_line_MHz": 13.5}}}, "ground_state": {"method": "r²SCAN+rVV10", "program": "dft", "energy_above_hull_meV_per_atom": 35, "magnetic_order": "none"}, "notes_on_the_results": {"notes": ["By Löwdin's projections, Sb1's p orbital along the axis of Vzz holds 1.37 electrons, and the two across it 1.12 each on average; Sb2's p orbital along the axis of Vzz holds 1.34 electrons, and the two across it 1.36 each on average. These counts move charge from anions to cations, so they compare only between sites with like neighbours, and to about 0.03 electron. In our tests such counts followed large changes of a gradient, but not always those of about 10%.", "At Sr, Ag1, Ag2, Ag3 and Sn, a coarser mesh of k-points may change the gradient by up to a quarter, or by 0.04 × 10²¹ V/m² where it is small."]}, "run_times": {"this_property": ["r²SCAN+rVV10 single point with electric field gradients, 2 runs (10 atoms): 19 s (726 k-points) and 36 s (1,568 k-points) on 16 vCPUs (AMD EPYC).", "r²SCAN+rVV10 single point (10 atoms, 384 k-points): 58 s on 4 vCPUs (AMD EPYC).", "Together these used 19 vCPU-minutes."]}}